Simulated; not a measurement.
{"formula": "Fe2ScCl8", "space_group": "Cm", "property": "orbital make-up of the electronic states", "method": {"name": "r²SCAN+U+rVV10 (U = 2.5 eV on Fe), with Löwdin's projections of the states", "program": "our DFT code", "known_error": "In our tests on eleven compounds of Cr to Ni, VASP's U, which acts on other orbitals than our DFT code's, gave the d states 1 to 9 points more of the valence edge, in one made the lowest empty state another band's, and moved the d states' centre up by up to 0.4 eV and the anion's p down by up to 0.6 in the five where those were compared, while another choice of orbitals often changes a share by 10 to 60% of itself."}, "notes": ["Our DFT code projects the states on free atoms' orbitals, made orthogonal by Löwdin's method, and our own script averages over energy, so counts and shares are approximate.", "A shell's centre is the mean energy of the middle 80% of its filled states, over all its element's atoms, and its marks are the means around their 10% and 90% points. Its count includes its share of the bonds, so a formally empty shell has one too.", "Energies are from the valence-band top, and states are counted down to −12 eV, or −17 for Sc 3d and Cl 3p. A shell may have gaps between its marks, so its centre is a mean and needn't be a level. Weight in a distant band can pull a mark far out, and the centre too.", "The U lowers the filled states of the shell that it acts on and raises the empty ones, so these figures depend on its size.", "The shares of the highest filled and the lowest empty state are means over any states that are degenerate with them. Those within 0.3 eV can differ, since a flatter band nearby can outweigh that state.", "The rest of the states lies in shells that aren't named, such as most elements' outer s, or in no orbital, as between the atoms. Most metals' empty p shells aren't projected on, so their neighbours' counts and shares take in part of that weight.", "The d shell of Sc is wide enough to take in part of the neighbours' states, so its weight in the filled states can be too high.", "The remaining notes are on the crystal's structure and ground state.", "In our tests on five chlorides and bromides, the gap in r²SCAN with a U was up to 1.5 eV too narrow.", "r²SCAN+U+rVV10 can choose the wrong magnetic order, or give one to a crystal that really has none.", "With a U, an order of the d orbitals can distort a crystal far more than it really does."], "caution": "The crystal's structure or ground state is in some doubt; see the notes after the results.", "structure": {"cell": {"a": 12.994, "b": 7.291, "c": 6.025, "beta": 91.96}, "sites": [["Fe", "2a", 0, 0, 0], ["Fe", "2a", 0.351, 0, 0.2285], ["Sc", "2a", 0.1708, 0, 0.6328], ["Cl", "2a", 0.0162, 0, 0.3877], ["Cl", "2a", 0.3456, 0, 0.8568], ["Cl", "2a", 0.5093, 0, 0.3389], ["Cl", "2a", 0.8386, 0, 0.8877], ["Cl", "4b", 0.1036, 0.2403, 0.8605], ["Cl", "4b", 0.2617, 0.2308, 0.3793]], "relaxed_in": "r²SCAN+U+rVV10 (U = 2.5 eV on Fe)", "starting_structure": "a calculated one from the Alexandria database"}, "values": {"filled_shells": {"Fe 3d": {"electrons_per_atom": 6.0, "centre_eV": -5.01, "lower_mark_eV": -7.4, "upper_mark_eV": -1.1}, "Sc 3d": {"electrons_per_atom": 1.5, "centre_eV": null, "lower_mark_eV": null, "upper_mark_eV": -1.9}, "Cl 3p": {"electrons_per_atom": 5.5, "centre_eV": -2.81, "lower_mark_eV": -4.5, "upper_mark_eV": -1.3}}, "shares_within_0.3_eV_of_the_valence_band_top_percent": {"Fe 3d": 79, "Cl 3p": 14, "Sc 3d": 4, "the rest": 2}, "shares_within_0.3_eV_of_the_conduction_band_bottom_percent": {"Fe 3d": 79, "Cl 3p": 17, "Sc 3d": 1, "the rest": 2}, "shares_of_the_highest_filled_state_percent": {"Fe 3d": 79, "Cl 3p": 15, "Sc 3d": 3, "the rest": 2}, "shares_of_the_lowest_empty_state_percent": {"Fe 3d": 85, "Cl 3p": 11, "Sc 3d": 3, "the rest": 2}, "other_spins_edge_below_the_valence_band_top_eV": 0.49, "other_spins_edge_above_the_conduction_band_bottom_eV": 1.74, "top_and_bottom_have_opposite_spins": false}, "ground_state": {"method": "r²SCAN+U+rVV10", "program": "our DFT code", "energy_above_hull_meV_per_atom": 107, "magnetic_order": "ferromagnetic", "kind_of_order_is_decided_in_this_method": false}, "notes_on_the_results": {"notes": ["Part of Sc 3d lies far down, among the s bands, which pull its lower mark down to −12.1 eV, and can pull its centre too, which comes out at −3.95 eV, so neither is given as a value.", "The remaining notes are on the crystal's structure and ground state.", "The crystal's relaxation moved far from the starting structure.", "The crystal's relaxation began in space group C2/m with 11 atoms in the primitive cell, and didn't keep that symmetry.", "The magnetic order is undecided, since the lowest states are too close to rank with confidence.", "The electrons with a U may settle in several states, and this is the lowest that a search found in this cell."]}, "run_times": {"this_property": ["Our DFT code, r²SCAN+U+rVV10 single point with density of states (11 atoms, 4×4×4 k-mesh, 9×9×9 k-mesh for the density of states, spin-polarised): 2.9 min on 16 vCPUs (Intel Xeon)."]}}